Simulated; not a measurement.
{"formula": "Mg14MnZn", "space_group": "P-6m2", "property": "electric field gradients and quadrupole couplings", "method": {"name": "r²SCAN", "program": "dft", "known_error": "In our tests on 74 crystals, none a known magnet or with a U, 83 quadrupole couplings lay typically 10% from the measured ones, but small ones can be far off, and in four salts with nearly degenerate d orbitals Fe's Mössbauer splittings were mostly 1.6 to 3 times too large."}, "notes": ["The gradients are for atoms at rest. Vzz is the tensor's principal value of largest size. A coupling is the size of eQVzz/h, for the isotope's tabulated quadrupole moment Q (Stone, IAEA, INDC(NDS)-0833, 2021). A site's number counts its element's sites in the structure's order.", "The gradients are those of the magnetic state, whose order, uneven filling of the orbitals or slight distortion can give a site a gradient or an asymmetry that the structure's symmetry forbids. Where it makes a site's atoms differ, the largest is given. An NQR line leaves out the hyperfine field of that order, which would split it.", "The remaining notes are on the crystal's structure and ground state.", "r²SCAN can give a metal moments that are too large, or that the real one lacks, and can choose the wrong order."], "caution": "Some of these results are doubtful; see the notes after them.", "structure": {"cell": {"a": 6.262, "c": 10.035}, "sites": [["Mg", "2g", 0, 0, 0.2486], ["Mg", "3j", 0.8323, 0.1677, 0], ["Mg", "3k", 0.8343, 0.1657, 0.5], ["Mg", "6n", 0.4958, 0.5042, 0.251], ["Mn", "1c", "1/3", "2/3", 0], ["Zn", "1d", "1/3", "2/3", 0.5]], "relaxed_in": "r²SCAN", "starting_structure": "a calculated one from the Alexandria database"}, "values": {"sites": {"Mg1": {"Vzz_1e21_V_per_m2": -0.05, "asymmetry": 0.0, "isotope": "25Mg", "quadrupole_coupling_size_MHz": 0.244, "highest_NQR_line_MHz": 0.073}, "Mg2": {"Vzz_1e21_V_per_m2": -0.46, "asymmetry": 0.45, "isotope": "25Mg", "quadrupole_coupling_size_MHz": 2.22, "highest_NQR_line_MHz": 0.64}, "Mg3": {"Vzz_1e21_V_per_m2": 0.3, "asymmetry": 0.5, "isotope": "25Mg", "quadrupole_coupling_size_MHz": 1.45, "highest_NQR_line_MHz": 0.417}, "Mg4": {"Vzz_1e21_V_per_m2": -0.27, "asymmetry": 0.37, "isotope": "25Mg", "quadrupole_coupling_size_MHz": 1.29, "highest_NQR_line_MHz": 0.377}, "Mn": {"Vzz_1e21_V_per_m2": -0.43, "asymmetry": 0.0, "Vzz_axis": "along c", "isotope": "55Mn", "quadrupole_coupling_size_MHz": 3.47, "highest_NQR_line_MHz": 1.04}, "Zn": {"Vzz_1e21_V_per_m2": null}}}, "ground_state": {"method": "r²SCAN", "program": "dft", "energy_above_hull_meV_per_atom": 42, "magnetic_order": "ferromagnetic"}, "notes_on_the_results": {"notes": ["In 10²¹ V/m², Vzz comes out as −0.32 (asymmetry 0.00) at Zn. That isn't given as a value, since it changes much with the k-points.", "By Löwdin's projections, Mn's d orbitals hold 5.59 electrons, and dxy + dx²−y² − (dxz + dyz)/2 − dz² is −0.02, with z along the axis of Vzz. These counts move charge from anions to cations, so they compare only between sites with like neighbours, and to about 0.03 electron. A positive imbalance makes Vzz more positive, but uneven p orbitals, which aren't counted, often outweigh it.", "At Mg1, Mg2, Mg3 and Mg4, a coarser mesh of k-points may change the gradient by up to a quarter, or by 0.04 × 10²¹ V/m² where it is small."]}, "run_times": {"this_property": ["r²SCAN single point with electric field gradients, 2 runs (16 atoms, spin-polarised): 26 s (320 k-points) and 67 s (700 k-points) on 16 vCPUs (AMD EPYC).", "r²SCAN single point (16 atoms, 968 k-points, spin-polarised): 2.2 min on 16 vCPUs (Intel Xeon).", "Together these used 60 vCPU-minutes."]}}